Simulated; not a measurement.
{"series": "Loss of OMe from MF(OMe)3 as a radical, in the gas", "what_changes": "the central atom, M", "about": "These values are gathered from the members' own records, and the series may have further members that aren't given here. A pair of members is compared in the methods that have both. The methods disagree on it if two put it in opposite orders, each by more than any stated margin, and it's otherwise too close to tell if one is within that margin. Signs are counted likewise. A percentage is null where the mean size is within the margin. Agreement between methods doesn't show that they're right.", "quantities": [{"quantity": "the reaction's enthalpy at 298 K, in kJ/mol", "methods_and_checks": [{"for": ["TiF(OMe)3", "ZrF(OMe)3", "HfF(OMe)3"], "about": "Single points, in Gaussian bases, on PBE0-D3(BJ) structures, with shared vibrational and spin–orbit terms. CCSD(T) is in a triple-zeta basis, with MP2's correction to quadruple zeta. A member may never have been made. The check that follows covers only the members that are marked as within it. On 30 measured transition metals' bond enthalpies (nearly all to F, Cl or methyl, and none of them to Zr or Hf), ωB97M-V is off by a mean of 18 kJ/mol (4.8%), and passes the marks that were set beforehand."}, {"for": ["SiF(OMe)3"], "about": "Single points, in Gaussian bases, on PBE0-D3(BJ) structures, with shared vibrational and spin–orbit terms. CCSD(T) is in a triple-zeta basis, with MP2's correction to quadruple zeta. A member may never have been made. The check that follows covers only the members that are marked as within it. On 36 measured main-group bond enthalpies (nearly all to H, halogens or alkyls, and none of them to Ga or In), ωB97M-V is off by a mean of 10 kJ/mol (3.1%), and passes the marks that were set beforehand."}], "members": [{"member": "TiF(OMe)3", "note": "ωB97M-V's reaction energy is 27 kJ/mol below CCSD(T)'s 418 (both electronic), so the main value is unsure.", "ωB97M-V": 376.4, "PBE0-D3(BJ)": 376.7, "r²SCAN-D4": 399.9, "ωB97M(2)": 397.3, "CCSD(T)": 403.7}, {"member": "ZrF(OMe)3", "ωB97M-V": 472.2, "PBE0-D3(BJ)": 455.3, "r²SCAN-D4": 451.9, "ωB97M(2)": 476.0, "CCSD(T)": 481.3}, {"member": "HfF(OMe)3", "ωB97M-V": 489.1, "PBE0-D3(BJ)": 469.1, "r²SCAN-D4": 466.8, "ωB97M(2)": 492.3, "CCSD(T)": 503.9}, {"member": "SiF(OMe)3", "ωB97M-V": 520.2, "PBE0-D3(BJ)": 487.7, "r²SCAN-D4": 482.8, "ωB97M(2)": 520.5, "CCSD(T)": 527.1}], "agreement": {"margin": 4.0, "all methods": {"on_each_member's_sign": {"agree": 4, "disagree": 0}, "on_each_pair's_order": {"agree": 6, "disagree": 0}}, "PBE0-D3(BJ) against ωB97M-V": {"on_each_member's_sign": {"agree": 4, "disagree": 0}, "on_each_pair's_order": {"agree": 6, "disagree": 0}, "mean_difference": -17.3, "mean_absolute_difference_as_percent_of_the_mean_size": 3.8, "mean_absolute_difference_in_changes_between_members_as_percent_of_their_mean_size": 22.6}, "r²SCAN-D4 against ωB97M-V": {"on_each_member's_sign": {"agree": 4, "disagree": 0}, "on_each_pair's_order": {"agree": 6, "disagree": 0}, "mean_difference": -14.1, "mean_absolute_difference_as_percent_of_the_mean_size": 5.6, "mean_absolute_difference_in_changes_between_members_as_percent_of_their_mean_size": 41.2}, "ωB97M(2) against ωB97M-V": {"on_each_member's_sign": {"agree": 4, "disagree": 0}, "on_each_pair's_order": {"agree": 6, "disagree": 0}, "mean_difference": 7.05, "mean_absolute_difference_as_percent_of_the_mean_size": 1.5, "mean_absolute_difference_in_changes_between_members_as_percent_of_their_mean_size": 13.9}, "CCSD(T) against ωB97M-V": {"on_each_member's_sign": {"agree": 4, "disagree": 0}, "on_each_pair's_order": {"agree": 6, "disagree": 0}, "mean_difference": 14.5, "mean_absolute_difference_as_percent_of_the_mean_size": 3.1, "mean_absolute_difference_in_changes_between_members_as_percent_of_their_mean_size": 14.9}}}, {"quantity": "the length of the bond that breaks, in Å", "methods_and_checks": ["Relaxed in PBE0-D3(BJ), in the DFT code. On 33 measured gas-phase bond lengths, PBE0-D3(BJ) is off by a mean of 0.009 Å (0.5%), and passes the marks that were set beforehand."], "members": [{"member": "TiF(OMe)3", "PBE0-D3(BJ)": 1.776}, {"member": "ZrF(OMe)3", "PBE0-D3(BJ)": 1.916}, {"member": "HfF(OMe)3", "PBE0-D3(BJ)": 1.906}, {"member": "SiF(OMe)3", "PBE0-D3(BJ)": 1.613}]}]}